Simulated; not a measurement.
{"formula": "La2Zr2O7", "space_group": "Fd-3m", "property": "relaxed structure and ground state", "method": {"name": "LDA", "program": "dft", "in_general": "The crystal is relaxed with density functional theory in a plane-wave PAW code, using LDA, the local density approximation, with spin. DFT starts from a learned potential's guess (PET-MAD or PET-OMat) where that lies near the starting structure, and from the starting structure too where the guess goes far. A few collinear magnetic orders are tried wherever a moment survives, and the relaxation keeps the starting symmetry unless such an order lowers it. All this is at 0 K, for perfectly ordered crystals, without zero-point energy, spin–orbit coupling, a Hubbard U or long-range dispersion forces.", "caveats": ["Its PAW files were made for PBE, and in tests two programs' LDA formation energies typically differed by 0.01 eV per atom, and by 0.02 in oxides."]}, "structure": {"origin_choice": 2, "cell": {"a": 10.654}, "sites": [["La", "16c", 0, 0, 0], ["Zr", "16d", 0.5, 0.5, 0.5], ["O", "8a", 0.125, 0.125, 0.125], ["O", "48f", 0.4166, 0.125, 0.125]], "relaxed_in": "LDA", "starting_structure": "a measured one from the Crystallography Open Database", "before_relaxation": {"space_group": "Fd-3m", "origin_choice": 2, "cell": {"a": 10.786}, "sites": [["La", "16c", 0, 0, 0], ["Zr", "16d", 0.5, 0.5, 0.5], ["O", "8a", 0.125, 0.125, 0.125], ["O", "48f", 0.42, 0.125, 0.125]]}}, "values": {"volume_Å3_per_atom": 13.74, "density_g_per_cm3": 6.29, "formation_energy_eV_per_atom": -3.84, "band_gap_eV": 3.86, "least_direct_gap_eV": 3.86, "magnetic_order": "none"}, "measured": ["Measured at an unlisted temperature: a = 10.786 Å (Deiseroth and Müller-Buschbaum, Zeitschrift für anorganische und allgemeine Chemie, 1970; COD 2002248). The relaxed volume is 3.6% smaller. In the measured cell, the relaxed fractional coordinates put every atom within 0.04 Å of its measured place."], "notes_on_the_results": {"notes": ["Relaxed La₂Zr₂O₇: space group Fd-3m, 22 atoms in the primitive cell, 13.74 Å³ per atom, 6.29 g/cm³", "Neighbours: La has 8 O (2 at 2.31 and 6 at 2.59 Å, the nearest two 180° apart). Zr has 6 O at 2.08 Å [ZrO₆ octahedron, angles 82 to 98°]. O1 has 4 La at 2.31 Å. O2 has 2 Zr at 2.08 Å (130° apart) and 2 La at 2.59 Å. The shortest La–La distance is 3.77 Å, La–Zr 3.77 Å and Zr–Zr 3.77 Å.", "Formation energy: −3.840 eV per atom, from double hcp La (space group P6_3/mmc), ω-Zr (space group P6/mmm; LDA puts this form 15 meV per atom lower than hcp Zr) and O₂ molecules.", "Magnetism: no moments survive from a start with parallel spins.", "Band gap (LDA): 3.86 eV, direct, at Γ."]}, "run_times": {"this_calculation": ["LDA single point, 2 runs (22 atoms): 6 s (3×3×3 k-mesh, spin-polarised) and 6 s (5×5×5 k-mesh) on 4 vCPUs (AMD EPYC).", "LDA relaxation (22 atoms, 3×3×3 k-mesh, 5 steps): 6 s on 4 vCPUs (AMD EPYC).", "LDA single point with band energies, 2 runs (22 atoms, 3×3×3 k-mesh): 5 s (bands at 5 k-points) and 8 s (bands at 20 k-points) on 4 vCPUs (AMD EPYC).", "Together these used 2.1 vCPU-minutes."]}}